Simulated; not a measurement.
{"formula": "CaY2Se3", "space_group": "Immm", "property": "relaxed structure and formation energy", "method": {"name": "r²SCAN", "program": "dft", "known_error": "On compounds other than oxides and halides in our tests, it missed measured formation enthalpies by 0.06 eV per atom and volumes by 1.6% on average. Its competing phases and elements may have used any of our builds. Put on one zero, their energies agreed within 0.13 meV per atom in nine of ten, but about one magnetic run in fifty ended in another state."}, "notes": ["A learned potential took the relaxation's first steps, and DFT finished it. No distortion of lower symmetry was looked for, except any that an order of spins or orbitals brings, so the crystal may be unstable against one.", "The hull is built from a list of measured and predicted phases of these elements, in the same method. Most of those were relaxed by a learned potential and then loosely by DFT, which in a few left the potential's cell as it was.", "In our tests the cohesive energies of 22 transition metals missed by 0.4 eV per atom on average, and a compound carries its elements' errors in proportion.", "The states at the Fermi level are averaged over about 0.1 eV.", "A label such as Se1 counts that element's sites, in the structure's order.", "The formation energy is relative to fcc Ca, hcp Y (ferromagnetic in r²SCAN, unlike the real metal; the moments lower that metal by about 40 meV per Y atom) and trigonal Se."], "values": {"formation_energy_eV_per_atom": -2.098, "energy_above_hull_meV_per_atom": 18, "cohesive_energy_eV_per_atom": 5.08, "band_gap_eV": 0.0, "states_at_fermi_level_per_eV_per_atom": 0.38, "unenhanced_sommerfeld_coefficient_mJ_per_K2_per_mol_of_atoms": 0.9, "density_g_per_cm3": 5.16, "volume_Å3_per_atom": 24.37, "magnetic_order": "none", "dimensions_of_bonding": 3, "is_polar": false, "nearest_neighbours_Å": {"Y–Se": 2.89, "Ca–Se": 2.9}, "neighbours": {"Ca": "6 Se (2 at 2.90 and 4 at 2.91 Å) [CaSe₆ octahedron]", "Y": "6 Se (2 at 2.89 and 4 at 2.90 Å) [YSe₆ octahedron]", "Se1": "4 Y at 2.89 Å and 2 Ca at 2.90 Å", "Se2": "4 Y at 2.90 Å and 2 Ca at 2.91 Å"}, "lowest_mixture_of_other_formulas": [{"formula": "YSe", "space_group": "P6_3/mmc", "share_of_atoms": 0.667, "formation_energy_eV_per_atom": -2.01, "structure_is_from": "OQMD"}, {"formula": "CaSe", "space_group": "Fm-3m", "share_of_atoms": 0.333, "formation_energy_eV_per_atom": -2.324, "structure_is_from": "the Materials Project"}], "energy_above_that_mixture_meV_per_atom": 17}, "structure": {"cell": {"a": 4.087, "b": 5.796, "c": 12.345}, "sites": [["Ca", "2a", 0, 0, 0], ["Y", "4i", 0, 0, 0.3347], ["Se", "2d", 0.5, 0, 0.5], ["Se", "4j", 0.5, 0, 0.1675]], "relaxed_in": "r²SCAN", "before_relaxation": {"source": "a calculated one from the Alexandria database", "space_group": "Immm", "cell": {"a": 4.096, "b": 5.812, "c": 12.429}, "sites": [["Ca", "2a", 0, 0, 0], ["Y", "4i", 0, 0, 0.3343], ["Se", "2d", 0.5, 0, 0.5], ["Se", "4j", 0.5, 0, 0.1673]]}}, "notes_on_the_results": {"notes": ["Through its 6 Se, Ca shares edges with 2 Ca and 10 Y, and corners with 2 Ca (Ca–Se–Ca 180°) and 4 Y. Through its 6 Se, Y shares edges with 5 Ca and 7 Y, and corners with 2 Ca and 4 Y (Y–Se–Y 179 to 180°).", "The crystal lies 18 meV per atom above another structure of this formula, one from OQMD in space group P-3m1. That structure has a formation energy of −2.117 eV per atom and 24.6 Å³ per atom, and is listed with 6 atoms in its primitive cell. On its own mesh of k-points, that structure's gap is zero in r²SCAN.", "The YSe in the mixture lies 3 meV per atom below a measured form, which is in space group Fm-3m (COD 1538958).", "No lower state came from starting with parallel or opposed spins."]}, "run_times": {"relaxation_and_ground_state": ["The learned potential PET-MAD, first guess at the structure, which DFT may not use (6 atoms): 13 s on 4 vCPUs (AMD EPYC).", "r²SCAN single point, 10 runs: from 7 s (6 atoms, 240 k-points, light settings) to 19 s (12 atoms, 120 k-points, spin-polarised, light settings) on 4 vCPUs (AMD EPYC), summing to 1.9 min.", "r²SCAN single point, 2 runs (12 atoms, 120 k-points, spin-polarised, light settings): 9 to 10 s each on 16 vCPUs (AMD EPYC).", "r²SCAN relaxation (6 atoms, 243 k-points, 5 steps): 15 s on 4 vCPUs (AMD EPYC).", "r²SCAN relaxation (6 atoms, 576 k-points, 4 steps): 8 s on 16 vCPUs (AMD EPYC).", "r²SCAN single point with band energies (6 atoms, 320 k-points, bands at 249 k-points): 11 s on 16 vCPUs (AMD EPYC).", "Together these used 20 vCPU-minutes."]}}